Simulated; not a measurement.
{"formula": "Pd6CuAg2", "space_group": "Fmmm", "property": "plasma frequency and Fermi velocity", "method": {"name": "r²SCAN", "program": "The DFT code and BoltzTraP2 26.3.1", "known_error": "In our tests on 28 metals, its plasma frequencies missed the measured ones by 13% in the median and were mostly too high, most of all in the magnets Fe and FeSn, at 1.7 and 2.6 times the measured."}, "notes": ["BoltzTraP2 interpolated the bands from 5040 irreducible k-points. The sums over the Fermi surface are at 300 K, without spin–orbit coupling. The plasma frequency is Drude's, unscreened. All electrons are taken to have one mean free path λ, which isn't calculated. Correlations that make electrons heavier are left out."], "structure": {"cell": {"a": 3.878, "b": 11.676, "c": 11.97}, "sites": [["Pd", "8i", 0, 0, 0.3345], ["Pd", "16m", 0, 0.1648, 0.1673], ["Cu", "4a", 0, 0, 0], ["Ag", "8h", 0, 0.3373, 0]], "relaxed_in": "r²SCAN", "starting_structure": "a calculated one from the Alexandria database"}, "values": {"plasma_frequency_eV": 5.71, "rms_fermi_velocity_1e5_m_per_s": 5.25, "resistivity_times_mean_free_path_1e-16_ohm_m2": 9.37, "lowest_plasma_frequency_eV": 5.21, "highest_plasma_frequency_eV": 6.04, "resistivity_times_mean_free_path_along_best_axis_1e-16_ohm_m2": 8.24, "resistivity_times_mean_free_path_along_worst_axis_1e-16_ohm_m2": 12.3}, "ground_state": {"method": "r²SCAN", "program": "dft", "energy_above_hull_meV_per_atom": 30, "magnetic_order": "none"}, "notes_on_the_results": {"notes": ["The plasma frequency is 6.04 eV along a, 5.84 along b and 5.21 along c, with a root mean square of 5.71. On their own k-mesh, these sums have 0.68 states per eV and atom at the Fermi level.", "The resistivity times λ is 8.24 × 10⁻¹⁶ Ω m² along a, 8.49 along b and 12.3 along c, with a harmonic mean of 9.37."]}, "run_times": {"this_property": ["r²SCAN single point with band energies, 16 runs (9 atoms, 375 k-points): from 6 s (bands at 121 k-points) to 22 s (bands at 840 k-points) on 16 vCPUs, summing to 3.6 min.", "BoltzTraP2, band interpolation and Boltzmann transport, 4 runs (9 atoms, 11 bands): from 17 s (121 irreducible k-points) to 30 s (1,781 irreducible k-points) on 4 vCPUs (Intel Xeon), summing to 82 s.", "BoltzTraP2, band interpolation and Boltzmann transport (9 atoms, 11 bands, 5,040 irreducible k-points): 98 s on 32 vCPUs (Intel Xeon).", "Together these used 1.9 vCPU-hours."]}}